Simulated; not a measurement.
{"formula": "Zn2TeSe", "space_group": "Cm", "property": "electronic permittivity and Born charges", "method": {"name": "HSE06 perturbation theory, with the ions held, on the structure from r²SCAN+rVV10", "program": "dft", "known_error": "In our tests of HSE06 on 19 crystals without moments, the electronic permittivity was typically 2% from the measured one, and at worst 35% too low."}, "notes": ["Those differ slightly, which adds to the error of any difference between the runs, and can by itself fail a check.", "The indices and the reflectance, at normal incidence, hold well below the gap and above the vibrations, and the polarisability is by Clausius and Mossotti's relation. A single permittivity is a mean over directions, and the single index and the reflectance follow from the mean electronic permittivity. The principal indices are listed lowest first, and the birefringence is their spread.", "Tensors have x along a and y in the plane of a and b, and a Born tensor is that of the atom at its site's listed position, with a row for each direction of the field. An element's sites are numbered in the structure's order.", "The structure's stability wasn't tested in HSE06.", "The values leave out spin–orbit coupling.", "The remaining notes are on the crystal's structure and ground state.", "The gap in r²SCAN+rVV10 is typically 20 to 30% too narrow, by our tests.", "With spin–orbit coupling a gap in r²SCAN+rVV10 is usually too narrow, so it needn't be nearer the real one than the gap without."], "caution": "Some of these results are doubtful; see the notes after them.", "values": {"electronic_permittivity": 6.76, "refractive_index": 2.6, "principal_refractive_indices": [2.595, 2.601, 2.601], "birefringence": 0.006, "reflectance_below_the_gap": 0.197, "electronic_polarisability_Å3_per_formula_unit": 15.8, "electronic_permittivity_tensor": [[6.77, 0, 0], [0, 6.76, 0], [0, 0, 6.73]], "born_charges_e": [{"site": "Zn1", "mean": 2.03, "tensor": [[2.06, 0, 0.06], [0, 1.99, 0], [-0.04, 0, 2.05]]}, {"site": "Zn2", "mean": 1.95, "tensor": [[1.96, 0, 0.01], [0, 1.92, 0], [-0.01, 0, 1.98]]}, {"site": "Zn3", "mean": 2.05, "tensor": [[2.01, 0, -0.05], [0, 2.09, 0], [0.03, 0, 2.03]]}, {"site": "Zn4", "mean": 2.12, "tensor": [[2.12, 0, -0.05], [0, 2.14, 0], [-0.01, 0, 2.08]]}, {"site": "Te1", "mean": -1.83, "tensor": [[-1.79, 0, -0.04], [0, -1.8, 0], [-0.09, 0, -1.9]]}, {"site": "Te2", "mean": -1.84, "tensor": [[-1.82, 0, -0.04], [0, -1.8, 0], [0.02, 0, -1.88]]}, {"site": "Se1", "mean": -2.24, "tensor": [[-2.25, 0, 0.06], [0, -2.27, 0], [-0.03, 0, -2.19]]}, {"site": "Se2", "mean": -2.25, "tensor": [[-2.28, 0, 0.05], [0, -2.28, 0], [0.13, 0, -2.18]]}]}, "structure": {"cell": {"a": 13.736, "b": 4.154, "c": 7.17, "beta": 100.22}, "sites": [["Zn", "2a", 0, 0, 0], ["Zn", "2a", 0.2363, 0, 0.7482], ["Zn", "2a", 0.4827, 0, 0.4668], ["Zn", "2a", 0.7463, 0, 0.2215], ["Te", "2a", 0.4301, 0, 0.8009], ["Te", "2a", 0.6761, 0, 0.54], ["Se", "2a", 0.1819, 0, 0.0543], ["Se", "2a", 0.9276, 0, 0.2906]], "relaxed_in": "r²SCAN+rVV10", "starting_structure": "a calculated one from the Alexandria database"}, "ground_state": {"method": "r²SCAN+rVV10", "program": "dft", "energy_above_hull_meV_per_atom": 18, "magnetic_order": "none"}, "notes_on_the_results": {"notes": ["The field's k-mesh was a little too coarse. So HSE06's response is corrected by two thirds of the change that r²SCAN shows from that mesh to a converged one, since HSE06's electronic permittivity changed by about that share in our tests. Uncorrected, the mean electronic permittivity is 6.64."]}, "run_times": {"this_property": ["HSE06 single point (8 atoms, 24 k-points): 18 s on 16 vCPUs (AMD EPYC).", "HSE06 DFPT permittivity and Born charges with their ground state (8 atoms, 24 k-points): 6.0 min on 16 vCPUs (AMD EPYC).", "HSE06 DFPT permittivity and Born charges with their ground state (8 atoms, 80 k-points): 9.6 min on 32 vCPUs (AMD EPYC).", "r²SCAN DFPT permittivity and Born charges with their ground state (8 atoms, 24 k-points): 95 s on 4 vCPUs (AMD EPYC).", "r²SCAN DFPT permittivity and Born charges with their ground state (8 atoms, 80 k-points): 86 s on 16 vCPUs (AMD EPYC).", "r²SCAN DFPT permittivity and Born charges with their ground state (8 atoms, 80 k-points, 480-point k-mesh for the density and further k-points of its own for the field's response): 91 s on 16 vCPUs (AMD EPYC).", "Together these used 7.7 vCPU-hours."]}}